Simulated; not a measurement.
{"material": "amorphous Mg₀.₆Ca₀.₄O₁ on 4H-SiC", "family": "amorphous insulators on GaN and silicon carbide", "design": {"channel": "4H-SiC", "host": "Mg", "guest": "Ca", "share": 0.4, "nitrogen": 0}, "what": "one cell of amorphous Mg₀.₆Ca₀.₄O₁", "formula": "Ca24Mg36O60", "method": "Quenched from the melt with the learned potential PET-MAD, which also gave the vibrations, and relaxed with its cell in r²SCAN (our DFT code). The gap with vibrations is from one snapshot, so its difference from the gap at rest is noisy. A gap is at Γ. It passes over one filled level for every 20 anions, and up to as many empty ones that are spread over fewer than ten atoms. The optical permittivity is from r²SCAN in VASP.", "check_against_measurements": {"summary": "Barriers for holes were compared with 18 photoemission values from three groups, mostly of simple oxides on GaN. A change of insulator within one group's values was 0.63 eV off, against 1.03 eV for predicting no change, but among the metal oxides alone it was hardly better than predicting no change. Barriers for electrons failed the same check (1.6 eV off, no better than no change), and oxynitrides, the interface's own dipole and the other properties are unchecked.", "properties": {"barrier for holes": {"bar": "missed, with an error in a change of 0.63 eV, where 0.5 was allowed and predicting no change gives 1.03", "least_change_taken_as_resolved": "0.65 eV"}}, "failed": {"barrier for electrons": "an error in a change of 1.63 eV, against a bar of 0.50 and 1.60 for predicting no change"}}, "known_limit": "Against 12 measured cases on GaN and SiC, ten of this method's conduction edges were within about 0.8 eV, as often high as low. MgO's was about 3 eV too low, and that of an oxide of Al and Ti 1.5 eV too high. So a change in the barrier for electrons between insulators was no better than predicting none.", "caveats": ["By our own rule, a cell is partly crystallised if its cations' strongest Bragg peak is over half a perfect crystal's. Glassy ones have 0.15 to 0.4 of it, and some lie between.", "The hybrid's gaps of these glasses can miss those of real films by about 2 eV either way. Silica's is 9.9 eV against a measured 8.9 (Afanas'ev and Stesmans, 2000), and MgO's barriers on GaN are 2.3 eV for holes and 0.1 for electrons, against a measured 1.2 and 2.8 (Supardan and colleagues, 2019)."], "quench_ps": 14.4, "partly_crystallised": false, "density_g_cm3": 2.837, "optical_permittivity_zz": 3.063, "gap_ev": {"r2scan": 2.919, "hse06": 3.896, "dielectric_dependent_pbe0": 5.278, "dielectric_dependent_pbe0_with_vibrations": 4.784}, "cations": {"Ca": {"anions_around": 5.583, "median_bond_angstrom": 2.367}, "Mg": {"anions_around": 4.25, "median_bond_angstrom": 1.991}}, "largest_force_left_ev_angstrom": 0.036, "structure_from_learned_potential": {"lattice_angstrom": [[11.91, 0.0, 0.0], [0.0, 11.91, 0.0], [0.0, 0.0, 11.91]], "sites_fractional": [["O", 0.603, 0.4386, 0.7167], ["Mg", 0.3291, 0.8241, 0.2675], ["O", 0.9676, 0.8262, 0.6912], ["O", 0.0817, 0.3126, 0.656], ["Ca", 0.0842, 0.2522, 0.0591], ["O", 0.1275, 0.4253, 0.9932], ["Ca", 0.3596, 0.1389, 0.0145], ["O", 0.0787, 0.0441, 0.8223], ["Ca", 0.4576, 0.4767, 0.5618], ["O", 0.1916, 0.8518, 0.179], ["O", 0.6578, 0.1032, 0.5514], ["O", 0.6066, 0.6252, 0.5617], ["Mg", 0.5224, 0.9739, 0.8895], ["O", 0.2758, 0.1258, 0.4112], ["Ca", 0.2966, 0.7796, 0.032], ["O", 0.9063, 0.5035, 0.0729], ["Ca", 0.6065, 0.433, 0.2962], ["Ca", 0.5042, 0.7841, 0.4697], ["Ca", 0.8581, 0.6787, 0.994], ["Ca", 0.3715, 0.8098, 0.7442], ["Mg", 0.8646, 0.5733, 0.7621], ["Mg", 0.0482, 0.3783, 0.2743], ["Mg", 0.6333, 0.7069, 0.706], ["Mg", 0.9958, 0.9981, 0.4381], ["Mg", 0.0556, 0.964, 0.6835], ["Ca", 0.0911, 0.7512, 0.3049], ["Mg", 0.6767, 0.4343, 0.866], ["O", 0.8991, 0.8751, 0.9351], ["Ca", 0.8083, 0.3223, 0.0664], ["O", 0.5099, 0.1894, 0.3266], ["O", 0.3613, 0.9358, 0.8976], ["Mg", 0.9825, 0.4665, 0.9295], ["O", 0.7692, 0.5243, 0.3631], ["O", 0.992, 0.6198, 0.8606], ["Mg", 0.2832, 0.4139, 0.1276], ["O", 0.4641, 0.8963, 0.6149], ["Mg", 0.8435, 0.2842, 0.821], ["Ca", 0.8543, 0.6016, 0.2165], ["O", 0.0136, 0.1239, 0.3401], ["O", 0.5973, 0.372, 0.4885], ["Mg", 0.4912, 0.53, 0.7985], ["O", 0.7176, 0.7149, 0.1249], ["Mg", 0.9548, 0.0576, 0.9458], ["Mg", 0.6039, 0.9783, 0.6503], ["O", 0.0669, 0.5424, 0.2896], ["O", 0.8737, 0.9466, 0.2483], ["O", 0.127, 0.8987, 0.4312], ["O", 0.2969, 0.4253, 0.4698], ["O", 0.4053, 0.9103, 0.3798], ["O", 0.2052, 0.8876, 0.6849], ["O", 0.9716, 0.2283, 0.8981], ["Ca", 0.7621, 0.9167, 0.0933], ["Mg", 0.6227, 0.1637, 0.2015], ["O", 0.9821, 0.7332, 0.1427], ["Mg", 0.0416, 0.1864, 0.7482], ["O", 0.4529, 0.7922, 0.1459], ["O", 0.359, 0.3255, 0.0084], ["Mg", 0.5062, 0.3854, 0.064], ["O", 0.8315, 0.238, 0.6662], ["Mg", 0.8311, 0.0963, 0.582], ["Mg", 0.8908, 0.2419, 0.3426], ["Ca", 0.1714, 0.0376, 0.2512], ["Mg", 0.9313, 0.3506, 0.5965], ["O", 0.4261, 0.4365, 0.213], ["Mg", 0.401, 0.6024, 0.2234], ["Mg", 0.0545, 0.8713, 0.0767], ["Ca", 0.285, 0.4694, 0.9094], ["O", 0.349, 0.4913, 0.7309], ["O", 0.0531, 0.0494, 0.0857], ["O", 0.8457, 0.9582, 0.4878], ["O", 0.6184, 0.9837, 0.2106], ["O", 0.54, 0.6313, 0.3147], ["O", 0.5503, 0.4988, 0.9504], ["O", 0.8547, 0.4978, 0.6154], ["Mg", 0.6228, 0.2209, 0.4392], ["O", 0.943, 0.2747, 0.1876], ["Ca", 0.0963, 0.762, 0.5662], ["Ca", 0.2908, 0.9671, 0.5209], ["Ca", 0.117, 0.2152, 0.4811], ["Mg", 0.7629, 0.8506, 0.834], ["O", 0.285, 0.6741, 0.3235], ["O", 0.1911, 0.317, 0.2211], ["O", 0.3504, 0.0424, 0.1732], ["Ca", 0.1956, 0.4563, 0.6295], ["Mg", 0.8415, 0.8368, 0.3572], ["O", 0.6805, 0.8037, 0.3787], ["Ca", 0.9449, 0.5473, 0.4553], ["O", 0.0094, 0.0878, 0.5904], ["Ca", 0.0969, 0.5857, 0.1011], ["O", 0.6956, 0.2725, 0.8848], ["O", 0.8092, 0.1006, 0.0401], ["O", 0.1412, 0.8213, 0.9377], ["Ca", 0.5883, 0.6958, 0.9744], ["Mg", 0.8447, 0.8254, 0.5833], ["O", 0.8401, 0.4405, 0.8549], ["Ca", 0.348, 0.299, 0.3386], ["O", 0.7428, 0.1839, 0.3307], ["O", 0.637, 0.3202, 0.1404], ["Mg", 0.695, 0.4753, 0.5798], ["O", 0.9246, 0.7373, 0.4516], ["Mg", 0.4096, 0.0639, 0.3251], ["Mg", 0.6721, 0.1243, 0.9416], ["Mg", 0.9228, 0.0915, 0.1868], ["Mg", 0.6739, 0.6423, 0.4119], ["Mg", 0.6001, 0.7666, 0.2306], ["Mg", 0.4878, 0.9603, 0.1228], ["O", 0.6093, 0.067, 0.7887], ["Ca", 0.6315, 0.2357, 0.7023], ["O", 0.7477, 0.6762, 0.8281], ["Mg", 0.209, 0.5474, 0.3943], ["Ca", 0.6948, 0.0034, 0.3765], ["O", 0.9776, 0.3477, 0.4327], ["O", 0.2924, 0.5833, 0.0749], ["O", 0.6402, 0.8765, 0.9429], ["Mg", 0.203, 0.9443, 0.8512], ["O", 0.7102, 0.8519, 0.6745], ["O", 0.5313, 0.0849, 0.0168], ["O", 0.4995, 0.6918, 0.8014], ["O", 0.1217, 0.589, 0.5272], ["Mg", 0.0143, 0.7816, 0.8436]]}, "structure_after_r2scan": {"lattice_angstrom": [[11.969, -0.01, 0.08], [-0.01, 11.431, -0.262], [0.08, -0.262, 11.973]], "sites_fractional": [["O", 0.5807, 0.4254, 0.7163], ["Mg", 0.2701, 0.8259, 0.3242], ["O", 0.9706, 0.8487, 0.6982], ["O", 0.0261, 0.3612, 0.7152], ["Ca", 0.0856, 0.2679, 0.0534], ["O", 0.1464, 0.4174, 0.9384], ["Ca", 0.379, 0.1185, 0.996], ["O", 0.1018, 0.0624, 0.8382], ["Ca", 0.4236, 0.4697, 0.5697], ["O", 0.175, 0.8436, 0.192], ["O", 0.6133, 0.0996, 0.5502], ["O", 0.5942, 0.6243, 0.564], ["Mg", 0.5197, 0.9058, 0.8557], ["O", 0.2819, 0.1341, 0.391], ["Ca", 0.303, 0.8045, 0.0554], ["O", 0.94, 0.4721, 0.0535], ["Ca", 0.6158, 0.4462, 0.2942], ["Ca", 0.4681, 0.7455, 0.4552], ["Ca", 0.8631, 0.6378, 0.9756], ["Ca", 0.3512, 0.7682, 0.732], ["Mg", 0.8547, 0.5656, 0.7493], ["Mg", 0.0473, 0.3848, 0.277], ["Mg", 0.6401, 0.7194, 0.6974], ["Mg", 0.0306, 0.0239, 0.4615], ["Mg", 0.0719, 0.9826, 0.6963], ["Ca", 0.0333, 0.7707, 0.289], ["Mg", 0.6625, 0.4179, 0.8639], ["O", 0.9109, 0.881, 0.934], ["Ca", 0.8186, 0.3015, 0.0537], ["O", 0.5199, 0.1614, 0.3123], ["O", 0.365, 0.9227, 0.9028], ["Mg", 0.9903, 0.431, 0.8896], ["O", 0.7765, 0.5328, 0.3573], ["O", 0.9991, 0.6074, 0.8238], ["Mg", 0.3013, 0.4124, 0.1354], ["O", 0.4518, 0.8715, 0.6111], ["Mg", 0.8356, 0.2769, 0.8039], ["Ca", 0.8631, 0.5786, 0.2016], ["O", 0.0262, 0.1299, 0.3435], ["O", 0.563, 0.3786, 0.472], ["Mg", 0.4977, 0.5548, 0.7934], ["O", 0.7308, 0.6944, 0.1151], ["Mg", 0.9598, 0.0597, 0.9492], ["Mg", 0.5832, 0.9679, 0.6466], ["O", 0.0586, 0.557, 0.2951], ["O", 0.9134, 0.9236, 0.2397], ["O", 0.1497, 0.8978, 0.4286], ["O", 0.2782, 0.4081, 0.4705], ["O", 0.4073, 0.912, 0.3774], ["O", 0.2071, 0.8835, 0.6889], ["O", 0.9568, 0.2336, 0.9011], ["Ca", 0.787, 0.8977, 0.0954], ["Mg", 0.6342, 0.1509, 0.1822], ["O", 0.9776, 0.716, 0.1113], ["Mg", 0.0672, 0.2086, 0.7645], ["O", 0.4804, 0.7683, 0.1229], ["O", 0.3702, 0.3138, 0.0133], ["Mg", 0.5185, 0.3703, 0.0676], ["O", 0.8038, 0.2394, 0.6482], ["Mg", 0.7809, 0.1183, 0.5338], ["Mg", 0.8983, 0.2434, 0.3533], ["Ca", 0.1693, 0.0492, 0.2358], ["Mg", 0.9152, 0.3539, 0.5954], ["O", 0.4407, 0.4366, 0.2138], ["Mg", 0.4146, 0.6151, 0.2193], ["Mg", 0.0502, 0.8662, 0.0692], ["Ca", 0.3196, 0.4698, 0.9201], ["O", 0.3418, 0.5496, 0.7395], ["O", 0.0582, 0.056, 0.0824], ["O", 0.8762, 0.9886, 0.5045], ["O", 0.6361, 0.949, 0.2085], ["O", 0.555, 0.6382, 0.3138], ["O", 0.5384, 0.4972, 0.9443], ["O", 0.827, 0.4998, 0.6035], ["Mg", 0.6081, 0.2229, 0.435], ["O", 0.9395, 0.2755, 0.1977], ["Ca", 0.0902, 0.7754, 0.5605], ["Ca", 0.298, 0.9852, 0.5332], ["Ca", 0.1469, 0.2507, 0.4719], ["Mg", 0.7767, 0.8531, 0.8356], ["O", 0.3117, 0.6665, 0.3606], ["O", 0.1891, 0.3282, 0.2136], ["O", 0.3505, 0.0092, 0.1478], ["Ca", 0.1418, 0.5163, 0.7091], ["Mg", 0.8339, 0.8848, 0.3742], ["O", 0.6842, 0.8194, 0.3946], ["Ca", 0.937, 0.5576, 0.4593], ["O", 0.0935, 0.1143, 0.6015], ["Ca", 0.1055, 0.5773, 0.0826], ["O", 0.6928, 0.2494, 0.8803], ["O", 0.8107, 0.0951, 0.0581], ["O", 0.1476, 0.8112, 0.9374], ["Ca", 0.5969, 0.6934, 0.9839], ["Mg", 0.8514, 0.8522, 0.5915], ["O", 0.8226, 0.444, 0.8557], ["Ca", 0.3711, 0.3045, 0.3373], ["O", 0.7555, 0.1774, 0.3825], ["O", 0.6548, 0.3233, 0.1446], ["Mg", 0.6683, 0.4668, 0.5785], ["O", 0.918, 0.7581, 0.4552], ["Mg", 0.3946, 0.0551, 0.297], ["Mg", 0.6609, 0.0897, 0.9386], ["Mg", 0.9326, 0.0895, 0.1907], ["Mg", 0.685, 0.6557, 0.423], ["Mg", 0.6184, 0.7668, 0.2277], ["Mg", 0.5121, 0.944, 0.1066], ["O", 0.5649, 0.0525, 0.7917], ["Ca", 0.6079, 0.2193, 0.7124], ["O", 0.7511, 0.6806, 0.8187], ["Mg", 0.2006, 0.5493, 0.4105], ["Ca", 0.5939, 0.9838, 0.3854], ["O", 0.9847, 0.3574, 0.4416], ["O", 0.2966, 0.5793, 0.0883], ["O", 0.6537, 0.8971, 0.9479], ["Mg", 0.212, 0.9386, 0.8561], ["O", 0.7138, 0.8694, 0.6801], ["O", 0.5459, 0.1026, 0.0511], ["O", 0.5161, 0.7265, 0.8094], ["O", 0.1143, 0.5918, 0.5474], ["Mg", 0.0195, 0.7797, 0.839]]}, "run_times": ["r²SCAN and HSE06 on the channel's crystal in our DFT code (8 atoms): 8 s on 16 vCPUs (Intel Xeon).", "melt, quench and vibrations of the glass with PET-MAD, 6 runs (120 atoms): 1,305 to 1,945 s each on 4 vCPUs (AMD EPYC, Intel Xeon).", "r²SCAN relaxation of the glass in our DFT code, 6 runs (120 atoms): 197 to 710 s each on 16 vCPUs (Intel Xeon).", "levels of the glass in our DFT code, once with HSE06 and twice with dielectric-dependent PBE0, 6 runs (120 atoms): 541 to 1,906 s each on 16 vCPUs (Intel Xeon).", "melt and quench of the insulator on the channel with PET-MAD, 10 runs (294 atoms): 985 to 1,802 s each on 16 vCPUs (AMD EPYC, Intel Xeon).", "r²SCAN relaxation of the stack in our DFT code, 10 runs (390 atoms): 245 to 599 s each on 16 vCPUs (Intel Xeon)."]}